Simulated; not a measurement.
{"formula": "Ag3SbI2F6", "space_group": "C2/m", "property": "effective masses", "method": {"name": "r²SCAN without spin–orbit coupling or phonons, as the bare bands' conductivity masses, averaged over each edge's carriers at 300 K", "program": "The DFT code and BoltzTraP2 26.3.1", "known_error": "In our tests against HSE06 with spin–orbit coupling, r²SCAN's mean masses were 8% off for the electrons of 12 semiconductors and 13% off for the holes of nine, which were mostly too light."}, "notes": ["A carrier's mass is the harmonic mean over directions.", "The distance to the next band is the least at one k-point, among the states within 0.1 eV of the edge.", "Spin–orbit coupling on its heavy atoms can change the masses markedly.", "Coordinates of k are in the reciprocal axes of the conventional cell.", "The remaining notes are on the crystal's structure and ground state.", "r²SCAN puts Cu's and Ag's filled d levels too high, so such a compound's gap is typically 1 to 2 eV too narrow, and can close."], "caution": "Some of these results are doubtful; see the notes after them.", "values": {"electron_mass_mₑ": 0.42, "electron_masses_by_direction_mₑ": {"at 20° from [101]": 0.38, "along b": 0.4, "at 32° from [10−1]": 0.5}, "electron_density_of_states_mass_mₑ": 0.42, "effective_density_of_conduction_states_at_300_K_per_cm3": 6.8e+18, "conduction_bottom_at": "Γ", "distance_to_the_next_conduction_band_eV": 1.96, "hole_mass_mₑ": 1.1, "hole_masses_by_direction_mₑ": {"at 2° from the normal to the ab plane": 0.78, "along b": 1.0, "at 2° from a": 2.7}, "hole_density_of_states_mass_mₑ": 1.6, "effective_density_of_valence_states_at_300_K_per_cm3": 5e+19, "valence_top_at": "zone-boundary point k = (1, 0, −0.5)", "distance_to_the_next_valence_band_eV": 0.32}, "structure": {"cell": {"a": 14.127, "b": 7.337, "c": 4.874, "beta": 92.77}, "sites": [["Ag", "2a", 0, 0, 0], ["Ag", "4f", 0.25, 0.25, 0.5], ["Sb", "2d", 0, 0.5, 0.5], ["I", "4i", 0.1893, 0, 0.1224], ["F", "4i", 0.3896, 0, 0.7076], ["F", "8j", 0.0561, 0.315, 0.7271]], "relaxed_in": "r²SCAN", "starting_structure": "a calculated one from the Alexandria database"}, "ground_state": {"method": "r²SCAN", "program": "dft", "energy_above_hull_meV_per_atom": 0, "magnetic_order": "none"}, "notes_on_the_results": {"notes": ["HSE06 puts the valence top at Γ, so the holes' masses may differ from these."]}, "run_times": {"this_property": ["r²SCAN single point with band energies, 5 runs (12 atoms, 36 k-points): from 10 s (bands at 66 k-points) to 23 s (bands at 260 k-points) on 16 vCPUs (Intel Xeon), summing to 81 s.", "r²SCAN single point with band energies (12 atoms, 36 k-points, bands at 46 k-points): 23 s on 4 vCPUs (Intel Xeon).", "BoltzTraP2, band interpolation and Boltzmann transport (12 atoms, 3 bands, 620 irreducible k-points): 27 s on 4 vCPUs (AMD EPYC).", "Together these used 25 vCPU-minutes."]}}